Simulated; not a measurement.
{"series": "Ions by the loss of Cl from RhClBrₙ, in the gas", "what_changes": "the number of Br ligands, n", "about": "These values are gathered from the members' own records, and the series may have further members that aren't given here. A pair of members is compared in the methods that have both. The methods disagree on it if two put it in opposite orders, each by more than any stated margin, and it's otherwise too close to tell if one is within that margin. Signs are counted likewise. A percentage is null where the mean size is within the margin. Agreement between methods doesn't show that they're right.", "quantities": [{"quantity": "the threshold at 0 K of dissociative attachment, with the electron on what is lost, in eV", "methods_and_checks": ["A threshold is the least energy that an electron has to bring for the parts at rest, with no barrier or resonance calculated, and a negative one means that the step gives out energy. Single points in PySCF, in a triple-zeta basis with diffuse functions (quadruple zeta for CCSD(T)), on ωB97X-D3(BJ) structures, with a shared spin–orbit shift and, unless the value is vertical, zero-point energy. A member may never have been made. Each ion has the lowest form that any start reached. Other isomers weren't searched for, and may lie lower. Thresholds of attachment aren't checked against measurements."], "members": [{"member": "e⁻ + RhCl → Rh + Cl⁻", "note": "The doublet of Rh lies too close to its quartet to be sure of its spin. One determinant may give only part of the spin–orbit lowering of the free Rh, so thresholds that produce it may be too high.", "ωB97M-V": 0.14, "PBE0-D3(BJ)": -0.01, "r²SCAN-D4": 0.0, "B2GP-PLYP-D3(BJ)": -0.04, "CCSD(T)": -0.06}, {"member": "e⁻ + RhClBr → RhBr + Cl⁻", "ωB97M-V": -0.61, "PBE0-D3(BJ)": -0.37, "r²SCAN-D4": -0.16, "B2GP-PLYP-D3(BJ)": -0.61, "CCSD(T)": -0.45}, {"member": "e⁻ + RhClBr2 → RhBr2 + Cl⁻", "note": "The methods disagree on the spin of RhClBr2: the triplet is lower in PBE0-D3(BJ) and r²SCAN-D4, by up to 0.22 eV. The relaxed RhClBr2 is taken as the singlet in every method. The methods disagree on the spin of RhClBr2: the quintet is lower in r²SCAN-D4, by up to 0.05 eV. The relaxed RhClBr2 is taken as the singlet in every method.", "ωB97M-V": -1.49, "PBE0-D3(BJ)": -1.38, "r²SCAN-D4": -1.15, "B2GP-PLYP-D3(BJ)": -1.01, "CCSD(T)": -1.25}], "agreement": {"margin": 0.05, "all methods": {"on_each_member's_sign": {"agree": 2, "disagree": 1}, "on_each_pair's_order": {"agree": 3, "disagree": 0}}, "PBE0-D3(BJ) against ωB97M-V": {"on_each_member's_sign": {"agree": 2, "disagree": 0, "too_close_to_tell": 1}, "on_each_pair's_order": {"agree": 3, "disagree": 0}, "mean_difference": 0.0667, "mean_absolute_difference_as_percent_of_the_mean_size": 22.3, "mean_absolute_difference_in_changes_between_members_as_percent_of_their_mean_size": 23.9}, "r²SCAN-D4 against ωB97M-V": {"on_each_member's_sign": {"agree": 2, "disagree": 0, "too_close_to_tell": 1}, "on_each_pair's_order": {"agree": 3, "disagree": 0}, "mean_difference": 0.217, "mean_absolute_difference_as_percent_of_the_mean_size": 41.5, "mean_absolute_difference_in_changes_between_members_as_percent_of_their_mean_size": 36.2}, "B2GP-PLYP-D3(BJ) against ωB97M-V": {"on_each_member's_sign": {"agree": 2, "disagree": 0, "too_close_to_tell": 1}, "on_each_pair's_order": {"agree": 3, "disagree": 0}, "mean_difference": 0.1, "mean_absolute_difference_as_percent_of_the_mean_size": 29.5, "mean_absolute_difference_in_changes_between_members_as_percent_of_their_mean_size": 40.5}, "CCSD(T) against ωB97M-V": {"on_each_member's_sign": {"agree": 2, "disagree": 1}, "on_each_pair's_order": {"agree": 3, "disagree": 0}, "mean_difference": 0.0667, "mean_absolute_difference_as_percent_of_the_mean_size": 26.8, "mean_absolute_difference_in_changes_between_members_as_percent_of_their_mean_size": 27.0}}}, {"quantity": "the threshold at 0 K of dissociative ionisation, in eV", "methods_and_checks": ["A threshold is the least energy that an electron has to bring for the parts at rest, with no barrier or resonance calculated, and a negative one means that the step gives out energy. Single points in PySCF, in a triple-zeta basis with diffuse functions (quadruple zeta for CCSD(T)), on ωB97X-D3(BJ) structures, with a shared spin–orbit shift and, unless the value is vertical, zero-point energy. A member may never have been made. Each ion has the lowest form that any start reached. Other isomers weren't searched for, and may lie lower. The check that follows covers only the members that are marked as within it. On 16 measured thresholds of dissociative ionisation (of halomethanes, three hydrides and three carbonyls), ωB97M-V is off by a mean of 0.25 eV (2.1%), which passes the limit of 3% that was set beforehand, as do its trends."], "members": [{"member": "e⁻ + RhCl → Rh⁺ + Cl + 2 e⁻", "note": "One determinant may give only part of the spin–orbit lowering of the free Rh⁺, so thresholds that produce it may be too high.", "ωB97M-V": 10.84, "PBE0-D3(BJ)": 11.04, "r²SCAN-D4": 11.28, "B2GP-PLYP-D3(BJ)": 10.87, "CCSD(T)": 10.9}, {"member": "e⁻ + RhClBr → RhBr⁺ + Cl + 2 e⁻", "ωB97M-V": 11.76, "PBE0-D3(BJ)": 11.8, "r²SCAN-D4": 11.96, "B2GP-PLYP-D3(BJ)": 11.64, "CCSD(T)": 11.8}, {"member": "e⁻ + RhClBr2 → RhBr2⁺ + Cl + 2 e⁻", "note": "The methods disagree on the spin of RhClBr2: the triplet is lower in PBE0-D3(BJ) and r²SCAN-D4, by up to 0.22 eV. The relaxed RhClBr2 is taken as the singlet in every method. The methods disagree on the spin of RhClBr2: the quintet is lower in r²SCAN-D4, by up to 0.05 eV. The relaxed RhClBr2 is taken as the singlet in every method. Its own record has more doubts.", "ωB97M-V": 11.78, "PBE0-D3(BJ)": 11.68, "r²SCAN-D4": 11.78, "B2GP-PLYP-D3(BJ)": 12.0, "CCSD(T)": 11.76}], "agreement": {"margin": 0.05, "all methods": {"on_each_member's_sign": {"agree": 3, "disagree": 0}, "on_each_pair's_order": {"agree": 2, "disagree": 1}}, "PBE0-D3(BJ) against ωB97M-V": {"on_each_member's_sign": {"agree": 3, "disagree": 0}, "on_each_pair's_order": {"agree": 2, "disagree": 0, "too_close_to_tell": 1}, "mean_difference": 0.0467, "mean_absolute_difference_as_percent_of_the_mean_size": 1.0, "mean_absolute_difference_in_changes_between_members_as_percent_of_their_mean_size": 31.9}, "r²SCAN-D4 against ωB97M-V": {"on_each_member's_sign": {"agree": 3, "disagree": 0}, "on_each_pair's_order": {"agree": 2, "disagree": 0, "too_close_to_tell": 1}, "mean_difference": 0.213, "mean_absolute_difference_as_percent_of_the_mean_size": 1.9, "mean_absolute_difference_in_changes_between_members_as_percent_of_their_mean_size": 46.8}, "B2GP-PLYP-D3(BJ) against ωB97M-V": {"on_each_member's_sign": {"agree": 3, "disagree": 0}, "on_each_pair's_order": {"agree": 2, "disagree": 0, "too_close_to_tell": 1}, "mean_difference": 0.0433, "mean_absolute_difference_as_percent_of_the_mean_size": 1.1, "mean_absolute_difference_in_changes_between_members_as_percent_of_their_mean_size": 36.2}, "CCSD(T) against ωB97M-V": {"on_each_member's_sign": {"agree": 3, "disagree": 0}, "on_each_pair's_order": {"agree": 2, "disagree": 0, "too_close_to_tell": 1}, "mean_difference": 0.0267, "mean_absolute_difference_as_percent_of_the_mean_size": 0.3, "mean_absolute_difference_in_changes_between_members_as_percent_of_their_mean_size": 8.5}}}, {"quantity": "the threshold at 0 K of dissociative attachment, with the electron on what remains, in eV", "methods_and_checks": ["A threshold is the least energy that an electron has to bring for the parts at rest, with no barrier or resonance calculated, and a negative one means that the step gives out energy. Single points in PySCF, in a triple-zeta basis with diffuse functions (quadruple zeta for CCSD(T)), on ωB97X-D3(BJ) structures, with a shared spin–orbit shift and, unless the value is vertical, zero-point energy. A member may never have been made. Each ion has the lowest form that any start reached. Other isomers weren't searched for, and may lie lower. Thresholds of attachment aren't checked against measurements."], "members": [{"member": "e⁻ + RhCl → Rh⁻ + Cl", "note": "ωB97M-V is 0.40 eV from CCSD(T) for this value, so the main value is unsure. One determinant may give only part of the spin–orbit lowering of the free Rh⁻, so thresholds that produce it may be too high.", "ωB97M-V": 2.73, "PBE0-D3(BJ)": 2.6, "r²SCAN-D4": 2.56, "B2GP-PLYP-D3(BJ)": 2.5, "CCSD(T)": 2.33}, {"member": "e⁻ + RhClBr → RhBr⁻ + Cl", "note": "In the reference determinant of CCSD(T), RhBr⁻ is a mixture of spins (⟨S²⟩ is 1.49, against 0.75 for a pure doublet), which makes CCSD(T) less sure.", "ωB97M-V": 1.39, "PBE0-D3(BJ)": 1.6, "r²SCAN-D4": 1.74, "B2GP-PLYP-D3(BJ)": 1.23, "CCSD(T)": 1.44}, {"member": "e⁻ + RhClBr2 → RhBr2⁻ + Cl", "note": "The methods disagree on the spin of RhClBr2: the triplet is lower in PBE0-D3(BJ) and r²SCAN-D4, by up to 0.22 eV. The relaxed RhClBr2 is taken as the singlet in every method. The methods disagree on the spin of RhClBr2: the quintet is lower in r²SCAN-D4, by up to 0.05 eV. The relaxed RhClBr2 is taken as the singlet in every method.", "ωB97M-V": -1.45, "PBE0-D3(BJ)": -1.16, "r²SCAN-D4": -0.85, "B2GP-PLYP-D3(BJ)": -1.09, "CCSD(T)": -1.27}], "agreement": {"margin": 0.05, "all methods": {"on_each_member's_sign": {"agree": 3, "disagree": 0}, "on_each_pair's_order": {"agree": 3, "disagree": 0}}, "PBE0-D3(BJ) against ωB97M-V": {"on_each_member's_sign": {"agree": 3, "disagree": 0}, "on_each_pair's_order": {"agree": 3, "disagree": 0}, "mean_difference": 0.123, "mean_absolute_difference_as_percent_of_the_mean_size": 11.3, "mean_absolute_difference_in_changes_between_members_as_percent_of_their_mean_size": 10.0}, "r²SCAN-D4 against ωB97M-V": {"on_each_member's_sign": {"agree": 3, "disagree": 0}, "on_each_pair's_order": {"agree": 3, "disagree": 0}, "mean_difference": 0.26, "mean_absolute_difference_as_percent_of_the_mean_size": 20.1, "mean_absolute_difference_in_changes_between_members_as_percent_of_their_mean_size": 18.4}, "B2GP-PLYP-D3(BJ) against ωB97M-V": {"on_each_member's_sign": {"agree": 3, "disagree": 0}, "on_each_pair's_order": {"agree": 3, "disagree": 0}, "mean_difference": -0.01, "mean_absolute_difference_as_percent_of_the_mean_size": 13.5, "mean_absolute_difference_in_changes_between_members_as_percent_of_their_mean_size": 14.1}, "CCSD(T) against ωB97M-V": {"on_each_member's_sign": {"agree": 3, "disagree": 0}, "on_each_pair's_order": {"agree": 3, "disagree": 0}, "mean_difference": -0.0567, "mean_absolute_difference_as_percent_of_the_mean_size": 11.3, "mean_absolute_difference_in_changes_between_members_as_percent_of_their_mean_size": 13.9}}}]}